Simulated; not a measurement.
{"formula": "Ca3Mg7Sn4", "space_group": "C2/m", "property": "band gap", "method": {"name": "HSE06, without phonons or spin–orbit coupling", "program": "dft", "known_error": "In our tests HSE06 closed several narrow gaps, of up to 0.3 eV, and an optical one of 0.75 eV. A zero can also be false where the real crystal has a lower symmetry."}, "structure": {"cell": {"a": 17.497, "b": 4.621, "c": 10.842, "beta": 124.5}, "sites": [["Ca", "2a", 0, 0, 0], ["Ca", "4i", 0.3042, 0, 0.2972], ["Mg", "2c", 0, 0, 0.5], ["Mg", "4i", 0.163, 0, 0.4329], ["Mg", "4i", 0.3195, 0, 0.9801], ["Mg", "4i", 0.4889, 0, 0.6899], ["Sn", "4i", 0.1171, 0, 0.8314], ["Sn", "4i", 0.344, 0, 0.7392]], "relaxed_in": "r²SCAN", "starting_structure": "a calculated one from the Alexandria database"}, "values": {"band_gap_eV": 0.0, "band_gap_with_spin_orbit_eV": null}, "ground_state": {"method": "r²SCAN", "program": "dft", "energy_above_hull_meV_per_atom": 52, "band_gap_eV": 0.0, "band_gap_with_spin_orbit_eV": 0.0, "magnetic_order": "none"}, "notes_on_the_results": {"notes": ["HSE06 with spin–orbit coupling wasn't run, since so plain a metal would have no gap with it either."]}, "run_times": {"this_property": ["HSE06 single point with band energies (14 atoms, 54 k-points, bands at 12 k-points): 29 s on 32 vCPUs (Intel Xeon)."]}}